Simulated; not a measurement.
{"formula": "Y2C3", "space_group": "I-43d", "property": "electron–phonon coupling and superconductivity", "method": {"name": "An attempt at harmonic phonons and their coupling to the electrons by linear response in r²SCAN, without spin–orbit coupling", "program": "dft", "known_error": "In our tests, several metals that have been made had an imaginary phonon in PBEsol, and of the 48 that didn't, three had one in r²SCAN."}, "values": {"electron_phonon_coupling_lambda": null, "superconducting_temperature_K": null}, "structure": {"cell": {"a": 8.243}, "sites": [["Y", "16c", 0.0501, 0.0501, 0.0501], ["C", "24d", 0.2944, 0, 0.25]], "relaxed_in": "r²SCAN", "starting_structure": "a calculated one from the Materials Project"}, "measured": ["The measured superconducting critical temperature is 15.7 K, a value that varies with sintering conditions, by ac susceptibility, on a polycrystal (Harada et al., arXiv:cond-mat/0612578, 2006).", "Another published value of the superconducting critical temperature is 18 K, the highest of samples that range down to 15 K, by magnetic susceptibility, on a polycrystal (Amano et al., arXiv:cond-mat/0311517, 2003)."], "ground_state": {"method": "r²SCAN", "program": "dft", "energy_above_hull_meV_per_atom": 70, "magnetic_order": "none"}, "notes_on_the_results": {"notes": ["No value is given. In r²SCAN it has an imaginary harmonic phonon, of 12.3i meV at Γ. The crystal may distort, or be held by its atoms' own motion, or the functional may be wrong. Over the three modes of that frequency, C has 95% of the atoms' mean square displacement. Of the mean square motion between C and its nearest neighbours (C), nearly all is across the bonds. The run stops at the first phonon past about 2.5i meV, so any that it hadn't reached may be more strongly imaginary."]}, "run_times": {"this_property": ["r²SCAN single point, 2 runs (20 atoms): 9 s (32 k-points) and 19 s (7×7×7 k-mesh) on 4 vCPUs (AMD EPYC).", "r²SCAN relaxation (20 atoms, 6×6×6 k-mesh, 4 steps): 12 s on 16 vCPUs (AMD EPYC).", "r²SCAN DFPT electron–phonon coupling with its ground state, Boltzmann resistivity and Eliashberg equations, stopped early after an imaginary phonon (20 atoms, 4×4×4 k-mesh, 2×2×2 q-mesh): 2.4 min on 16 vCPUs (AMD EPYC).", "Together these used 44 vCPU-minutes."]}}